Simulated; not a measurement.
{"material": "Al0.75Sc0.25N with Y on 16.7% of the cation sites, as a (0001) film at 0% biaxial strain", "wanted": "its permittivity, stiffness and piezoelectric constants", "series": ["Wurtzites with 8 Y on cation sites, in a cell of 48 formula units, as a film at 0% strain: the host changes", "Al0.75Sc0.25N with 8 X on cation sites, in a cell of 48 formula units, as a film at 0% strain: the element X changes", "Al0.75Sc0.25N with n Y on cation sites, in a cell of 48 formula units, as a film at 0% strain: the number n changes", "Al0.75Sc0.25N with 8 Y on cation sites, in a cell of 48 formula units, as a film: the strain changes"], "method": "Plane-wave PAW DFT in our DFT code, at 0 K, in a neutral periodic cell of 48 formula units, Al28Sc12Y8N48, with a smooth cutoff centred at 570 eV (510 in HSE06). Structures were searched with the learned potential PET-MAD, and relaxed on the forces of r²SCAN+rVV10. The cations are in one fixed quasi-random arrangement. The film is a bulk cell with no surfaces, whose plane is held at this strain from the same composition's stress-free wurtzite phase (positive is tensile). Its height is free. Values in r²SCAN, PBEsol and LDA are each relaxed again in that functional, on its own lattice. Gaps are between the last filled and the first empty level on four k-points that include Γ, after a search for lower electronic states, and HSE06's are on the r²SCAN+rVV10 structures. Optical permittivities and Born charges are by perturbation theory, on k-points that our DFT code refines. The ions' harmonic response, the stiffness and the Berry phases are by finite differences on the k-point (¼, ¼, ¼).", "definitions": "Permittivities are relative and at fixed strain, stiffnesses are at fixed field, and piezoelectric constants are the proper ones. All are those of one domain, with no part from moving walls, hopping defects or a change of phase. Axis 3 is c, from a cation to the anion that it bonds along c, and the tensors are averaged about it. d33f = e33/C33 and e31f = e31 − e33·C13/C33 are a clamped film's, kt² = e33²/(e33² + ε₀·ε33·C33), and the sound speed is the longitudinal one at open circuit. Stiffnesses are the slopes of the stress in the strained state, and C13 is that of σ3. The effective polar frequency is that at which one vibration with all the Born charges' strength would give the ions' part of the permittivity. The shifts are means along axis 3, for a field or a strain along it, and linearity is tested only there. Coordinations are Hoppe's effective ones.", "known_errors": ["Mean errors of r²SCAN+rVV10 against measurements at room temperature, with marks that were set beforehand: undoped wurtzites' stiffness, 5% on 15 values (mark 10%); undoped wurtzites' piezoelectric constants, 17% on 6 values (mark 20%); undoped wurtzites' static permittivity, 8% on 5 values (mark 15%); AlScN's stiffness, 5% on 14 values (mark 10%) and 8% on 6 changes with doping (mark 50%); AlScN's piezoelectric constants e, 10% on 11 values (mark 20%) and 22% on 2 changes with doping (mark 50%); AlScN's piezoelectric constants d, 13% on 7 values (mark 30%); d33 in wurtzite alloys other than AlScN, 57% on 4 values (mark 30%), which misses; their gain in d33, 37% on 6 changes with doping (mark 50%); AlN alloys' coupling, 36% on 7 values (mark 30%) and 65% on 2 changes with doping (mark 50%), which misses; AlN alloys' sound speed, 6% on 5 values (mark 7%) and 20% on 3 changes with doping (mark 50%); AlN alloys' static permittivity, 19% on 8 values (mark 20%); wurtzites' optical permittivity, 12% on 11 values (mark 10%) and 37% on 5 changes with doping (mark 50%), which misses.", "For AlN and its alloys alone, the sizes were off by these amounts: static permittivity −35 to +15% (9 values); constants e −13 to +24% (14 values); constants d −22 to +28% (9 values); coupling −4 to +94% (7 values); stiffness −16 to +14% (19 values); optical permittivity −6 to −3% (3 values).", "Most alloys' measured values are films' or resonators', and laboratories differ by up to about half, so that error may not all be the method's. Strained films, GaN's piezoelectric constants and hosts other than AlN, GaN and ZnO weren't checked against measurements.", "Against denser k-meshes, in three alloys, the semilocal permittivities, stiffnesses and e33 moved by 0.2% at most, and the shears' e by under 2%.", "In 8 polar cells VASP, along our DFT code's patterns of shifts, differed on average by 12.6% in the ions' part of ε33, 1.2% in e33 and 0.3% in C33.", "In 12 nitride alloys, the standard deviation between two or three quasi-random arrangements was 0 to 8% in e33, 1 to 12% in d33f and 0 to 5% in ε33."], "phases": {"wurtzite": {"static_permittivity_33": {"r²SCAN+rVV10": 14.36, "r²SCAN": 14.39, "PBEsol": 15.45, "LDA": 15.21}, "static_permittivity_11": {"r²SCAN+rVV10": 10.32, "r²SCAN": 10.36, "PBEsol": 10.87, "LDA": 10.69}, "optical_permittivity_33": {"r²SCAN+rVV10": 5.42, "r²SCAN": 5.4, "PBEsol": 5.97, "LDA": 5.92}, "optical_permittivity_11": {"r²SCAN+rVV10": 5.24, "r²SCAN": 5.21, "PBEsol": 5.72, "LDA": 5.69}, "e33_C_per_m2": {"r²SCAN+rVV10": 2.54, "r²SCAN": 2.45, "PBEsol": 2.73, "LDA": 2.87}, "e31_C_per_m2": {"r²SCAN+rVV10": -0.77, "r²SCAN": -0.74, "PBEsol": -0.79, "LDA": -0.83}, "e15_C_per_m2": {"r²SCAN+rVV10": -0.31, "r²SCAN": -0.29, "PBEsol": -0.3, "LDA": -0.32}, "d33f_pm_per_V": {"r²SCAN+rVV10": 13.05, "r²SCAN": 12.55, "PBEsol": 15.88, "LDA": 16.09}, "e31f_C_per_m2": {"r²SCAN+rVV10": -2.44, "r²SCAN": -2.32, "PBEsol": -2.81, "LDA": -3.01}, "thickness_coupling_kt2_percent": {"r²SCAN+rVV10": 20.7, "r²SCAN": 19.5, "PBEsol": 24.1, "LDA": 25.5}, "C33_GPa": {"r²SCAN+rVV10": 194, "r²SCAN": 195, "PBEsol": 172, "LDA": 178}, "C11_GPa": {"r²SCAN+rVV10": 263, "r²SCAN": 263, "PBEsol": 252, "LDA": 264}, "C12_GPa": {"r²SCAN+rVV10": 145, "r²SCAN": 141, "PBEsol": 142, "LDA": 152}, "C13_GPa": {"r²SCAN+rVV10": 129, "r²SCAN": 126, "PBEsol": 127, "LDA": 135}, "C44_GPa": {"r²SCAN+rVV10": 90, "r²SCAN": 90, "PBEsol": 86, "LDA": 90}, "sound_speed_along_c_km_per_s": {"r²SCAN+rVV10": 8.07, "r²SCAN": 8.05, "PBEsol": 7.75, "LDA": 7.86}, "gap_eV": {"r²SCAN+rVV10": 3.34, "r²SCAN": 3.38, "PBEsol": 2.88, "LDA": 2.84, "HSE06": 4.17}, "lattice_constants_A": {"r²SCAN+rVV10": [3.352, 5.059], "r²SCAN": [3.354, 5.079], "PBEsol": [3.358, 5.026], "LDA": [3.335, 4.969]}, "what_explains_them_in_r²SCAN+rVV10": {"c_over_a": 1.509, "mean_u": 0.4, "least_and_most_buckling_of_a_column_A": [0.27, 0.67], "volume_per_cation_site_A3": 24.61, "density_g_per_cm3": 3.766, "by_element": {"Al": {"coordination": 3.9, "bond_A": 1.917, "bader_charge_e": 2.49, "born_charge_11_33_e": [2.65, 2.73], "shift_against_N_pm_per_MV_per_cm": 0.31, "shift_against_N_pm_per_percent_of_strain": 1.05}, "Y": {"coordination": 4.1, "bond_A": 2.218, "bader_charge_e": 1.97, "born_charge_11_33_e": [3.23, 3.39], "shift_against_N_pm_per_MV_per_cm": 0.49, "shift_against_N_pm_per_percent_of_strain": 2.25}, "Sc": {"coordination": 4.0, "bond_A": 2.096, "bader_charge_e": 1.88, "born_charge_11_33_e": [3.01, 3.31], "shift_against_N_pm_per_MV_per_cm": 0.53, "shift_against_N_pm_per_percent_of_strain": 2.17}, "N": {"coordination": 3.6, "bond_A": 1.972, "bader_charge_e": -2.25, "born_charge_11_33_e": [-2.84, -2.98]}}, "mean_stress_in_the_plane_GPa": 0.0, "effective_polar_frequency_11_33_per_cm": [562, 445], "ions'_part_of_the_permittivity_33": {"linear": 8.94, "between fields of ±1 MV/cm": 8.92}, "with_the_ions_clamped": {"e33_C_per_m2": -0.5, "C33_GPa": 339}, "ions'_part_of_e33_C_per_m2": {"linear": 3.04, "between strains of ±0.5%": 3.05}}}}, "changes": {"from": "Al0.75Sc0.25N with Y on 16.7% of the cation sites, stress-free", "the wurtzite phase's static permittivity along c": {"r²SCAN+rVV10": -0.01, "r²SCAN": 0.0, "PBEsol": 0.0, "LDA": 0.0, "methods_agree_on_the_sign": "too close to tell"}, "the wurtzite phase's e33, in C/m²": {"r²SCAN+rVV10": 0.0, "r²SCAN": 0.0, "PBEsol": 0.0, "LDA": 0.01, "methods_agree_on_the_sign": "too close to tell"}, "the wurtzite phase's d33 with its plane clamped, in pm/V": {"r²SCAN+rVV10": 0.0, "r²SCAN": 0.01, "PBEsol": 0.01, "LDA": 0.03, "methods_agree_on_the_sign": "too close to tell"}, "the wurtzite phase's thickness coupling kt², in %": {"r²SCAN+rVV10": 0.0, "r²SCAN": 0.1, "PBEsol": 0.0, "LDA": 0.1, "methods_agree_on_the_sign": "too close to tell"}, "the wurtzite phase's C33, in GPa": {"r²SCAN+rVV10": 0, "r²SCAN": 0, "PBEsol": 0, "LDA": 0, "methods_agree_on_the_sign": "too close to tell"}}, "r²SCAN+rVV10_structure_of_the_wurtzite_phase": {"cell_A": [[10.055, 0.0, 0.0], [0.0, 11.61, 0.0], [0.0, 0.0, 10.118]], "fractional_positions": {"Al": "0.0018 0.0031 0.0048; 0.1622 0.2464 0.0156; 0.9932 0.1571 0.2492; 0.1674 0.4113 0.2459; 0.9944 0.0017 0.5022; 0.9970 0.1534 0.7556; 0.0025 0.4882 0.0119; 0.1597 0.9250 0.2574; 0.0081 0.5102 0.5034; 0.1613 0.7567 0.5113; 0.9971 0.6756 0.7597; 0.1585 0.9220 0.7491; 0.3435 0.1662 0.2579; 0.5028 0.4058 0.2637; 0.5144 0.2490 0.4991; 0.3340 0.4952 0.0197; 0.4964 0.7552 0.0085; 0.5024 0.9229 0.2523; 0.4917 0.7532 0.4998; 0.4912 0.9181 0.7594; 0.8445 0.2420 0.0047; 0.6681 0.1683 0.2468; 0.8335 0.2407 0.4994; 0.6747 0.1585 0.7602; 0.8321 0.7594 0.0116; 0.8333 0.9310 0.2478; 0.6641 0.4952 0.5032; 0.8454 0.9199 0.7652", "Y": "0.1623 0.2464 0.4794; 0.1709 0.4187 0.7594; 0.0076 0.6688 0.2325; 0.6668 0.0125 0.5071; 0.8456 0.4022 0.7297; 0.6684 0.4945 0.9936; 0.8354 0.7534 0.4898; 0.6655 0.6804 0.7494", "Sc": "0.1654 0.7565 0.9803; 0.3218 0.9993 0.0085; 0.4957 0.2490 0.9973; 0.3334 0.9892 0.4858; 0.3292 0.1591 0.7431; 0.4966 0.4082 0.7307; 0.3320 0.6800 0.2412; 0.3349 0.5098 0.4756; 0.3339 0.6723 0.7431; 0.6683 0.9972 0.9865; 0.8353 0.4018 0.2591; 0.6558 0.6696 0.2428", "N": "0.0025 0.0020 0.1921; 0.1675 0.2418 0.2128; 0.9777 0.1542 0.4340; 0.1552 0.4302 0.4364; 0.9984 0.9989 0.6937; 0.1474 0.2363 0.6989; 0.0024 0.1631 0.9493; 0.1702 0.4137 0.9818; 0.0067 0.4816 0.1960; 0.1769 0.7791 0.1806; 0.0218 0.6639 0.4500; 0.1456 0.9137 0.4462; 0.0066 0.5274 0.6902; 0.1540 0.7608 0.7107; 0.9840 0.6565 0.9612; 0.1511 0.9289 0.9347; 0.3310 0.0045 0.2218; 0.5008 0.2483 0.2034; 0.3620 0.1652 0.4472; 0.5113 0.4073 0.4547; 0.3283 0.9871 0.6991; 0.5189 0.2297 0.6901; 0.3170 0.1702 0.9519; 0.4747 0.4160 0.9384; 0.3389 0.4884 0.2142; 0.4963 0.7700 0.1923; 0.3247 0.6907 0.4537; 0.5041 0.9028 0.4356; 0.3402 0.5076 0.6771; 0.4896 0.7723 0.6849; 0.3453 0.6566 0.9628; 0.4870 0.9073 0.9451; 0.6626 0.0068 0.2036; 0.8357 0.2310 0.1902; 0.6727 0.1917 0.4299; 0.8410 0.4157 0.4736; 0.6674 0.9921 0.7375; 0.8338 0.2119 0.6840; 0.6815 0.1757 0.9445; 0.8588 0.3990 0.9552; 0.6580 0.4877 0.2120; 0.8237 0.7711 0.2038; 0.6407 0.6542 0.4574; 0.8450 0.9321 0.4323; 0.6640 0.4969 0.6971; 0.8536 0.7676 0.7092; 0.6660 0.6879 0.9751; 0.8514 0.9147 0.9533"}}, "run_times": ["one phase's search with PET-MAD, and its r²SCAN+rVV10 relaxations in our DFT code, 2 runs (96 atoms): 200 to 244 s each on 8 vCPUs (AMD EPYC).", "one phase's r²SCAN+rVV10 relaxations in our DFT code as a clamped film, with starts and steps from PET-MAD (96 atoms): 154 s on 8 vCPUs (AMD EPYC).", "r²SCAN+rVV10 relaxations and responses to fields and strains, for 1 phase, in our DFT code (96 atoms): 941 s on 16 vCPUs (Intel Xeon).", "the phases relaxed again in r²SCAN, in our DFT code, with steps from PET-MAD (96 atoms): 85 s on 8 vCPUs (Intel Xeon).", "r²SCAN relaxations and responses to fields and strains, for 1 phase, in our DFT code (96 atoms): 873 s on 16 vCPUs (Intel Xeon 6975P-C).", "the phases relaxed again in PBEsol, in our DFT code, with steps from PET-MAD (96 atoms): 85 s on 8 vCPUs (Intel Xeon).", "PBEsol relaxations and responses to fields and strains, for 1 phase, in our DFT code (96 atoms): 270 s on 16 vCPUs (AMD EPYC).", "the phases relaxed again in LDA, in our DFT code, with steps from PET-MAD (96 atoms): 89 s on 8 vCPUs (Intel Xeon).", "LDA relaxations and responses to fields and strains, for 1 phase, in our DFT code (96 atoms): 285 s on 16 vCPUs (AMD EPYC).", "HSE06 single points in our DFT code, with a search for lower electronic states (96 atoms): 229 s on 16 vCPUs (Intel Xeon)."]}